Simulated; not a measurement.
{"formula": "Fe2MnSn", "space_group": "I4mm", "property": "optical response and colour of a metal", "method": {"name": "r²SCAN", "program": "dft", "known_error": "In our tests on 21 metals, its reflectance near 633 nm missed the measured one by 4 percentage points in the median, but by 19 to 28 in copper, TiN and AuAl₂, and in an earlier test by 38 in VN."}, "notes": ["The spectrum is that of independent particles, without local fields or spin–orbit coupling. The free electrons' damping isn't calculated, but taken as 0.1 eV. The transitions between bands are smeared by 0.1 eV, and their lifetimes, which would smooth peaks and dips, are left out.", "A reflectance is a flat surface's at normal incidence, and the colour is that of its mirror reflection in daylight. They and ε are means over polarisations. The film is free-standing and has that mean ε, and the sunlight is AM1.5G. The sphere is far smaller than the wavelength, and a value for a range is a mean over photon energy.", "These are the figures of the magnetic order that is given, and can change much with that order. The plasma energy and colour can be far off if the moments are false.", "The lowest plasmon is taken as the first energy at which ε₁ rises through zero with an ε₂ under 2, or under 5 if that zero is sharp. The strongest peak of energy loss can lie far higher. Over 8 eV ε₁ often grazes zero, so the plasmon can be many eV wide, and another zero could have counted. Its energy hasn't been tested against measurement.", "The remaining notes are on the crystal's structure and ground state.", "r²SCAN puts the magnetic metals Cr, Fe and Co too low in energy beside many of their compounds, so one that has been made can seem unstable, most of all where that element is among its competing phases. r²SCAN puts grey tin, the reference for Sn, about 0.1 eV per atom too far below white tin, the metal (against the real difference in Mehl et al., arXiv:2010.07168). So a metal's formation energy can be about 0.1 eV too high for each Sn atom, as our fit to measured intermetallics also finds, with a wide scatter. That changes its energy above the hull only where elemental Sn is a competing phase.", "r²SCAN can give a metal moments that are too large, or that the real one lacks, and can choose the wrong order."], "values": {"unscreened_plasma_energy_of_free_electrons_eV": 1.71, "least_unscreened_plasma_energy_over_polarisations_eV": 1.6, "polarisation_of_plasmon_and_onset": "none, as they are those of the mean ε", "lowest_plasmon_eV": 16.26, "interband_onset_eV": null, "reflectance_percent": {"450 nm": 52, "550 nm": 53, "633 nm": 57, "650 nm": 57}, "permittivity_at_633_nm": {"ε1": 1.1, "ε2": 25}, "interband_ε2": {"0.5 eV": 73, "0.75 eV": 47, "1 eV": 39, "1.25 eV": 26, "1.5 eV": 23, "2 eV": 23, "3 eV": 15, "5 eV": 8.8}, "colour_CIELAB": {"L*": 78, "a*": 0, "b*": 1, "C*": 1}, "sunlight_absorbed_by_an_opaque_piece_percent": 44, "daylight_through_a_10_nm_film_percent": 21, "width_of_hyperbolic_range_eV": 0.0, "absorption_of_a_small_sphere_in_water_um2_per_um3": {"400 to 700 nm": 13, "700 to 1350 nm": 4.5}, "mean_interband_ε2_from_800_to_2500_nm": 38}, "structure": {"cell": {"a": 3.893, "c": 7.733}, "sites": [["Fe", "4b", 0, 0.5, 0], ["Mn", "2a", 0, 0, 0.2447], ["Sn", "2a", 0, 0, 0.7509]], "relaxed_in": "r²SCAN", "starting_structure": "a calculated one from the Alexandria database"}, "ground_state": {"method": "r²SCAN", "program": "dft", "energy_above_hull_meV_per_atom": 132, "magnetic_order": "antiferromagnetic"}, "notes_on_the_results": {"notes": ["The free electrons' plasma energy is 1.71 eV (1.8 across c and 1.6 along c). The mean ε₁ first rises through zero at 0.13 eV, but with an ε₂ of 120 that is too damped to count as a plasmon. The lowest zero that is sharp, or has little loss, is the plasmon at 16.26 eV.", "Up to 8 eV, the mean ε₂ of the transitions between bands has a local peak of 80 at 0.4 eV. It is already over 1 at 0.3 eV, the lowest energy that is looked at, so no onset is given. A clear window, in which it stays under 1 just above the plasmon, is looked for only where the plasmon lies under 5 eV.", "At 633 nm, depending on the polarisation, it reflects 58% across c and 55% along c, a contrast of 3 points.", "The absorption of a small sphere of it in water has no strong, clear peak between 0.5 and 5 eV, but rises to 50 μm² per μm³ by 5 eV. The sphere's plasmon needs ε₁ near −3.5 and a small ε₂.", "From 5.88 eV to 6.19 eV, ε₁ is negative for one polarisation and positive for another, and that is the widest of several such stretches. But to count as hyperbolic it has to be larger in size than ε₂ in both, and no such range is 0.05 eV wide. Within that stretch it comes nearest at 6.12 eV, where ε is 0.25 + 8.2i across c and −2.2 + 7.8i along c.", "The remaining notes are on the crystal's structure and ground state.", "The crystal's structure is within 0.1 Å of space group I4/mmm.", "The crystal's relaxation began in space group Fm-3m with 4 atoms in the primitive cell, and didn't keep that symmetry."]}, "run_times": {"this_property": ["r²SCAN single point with independent-particle optics (8 atoms, 810 k-points, 405-point k-mesh for the optics, 129 bands, k·p interpolation between the k-points, spin-polarised): 2.5 min on 4 vCPUs (AMD EPYC)."]}}